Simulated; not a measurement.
{"formula": "C14H14MnN2O5S2", "space_group": "C2/c", "property": "band gap", "method": {"name": "HSE06, without phonons or spin–orbit coupling", "program": "dft", "known_error": "In our tests on eight chalcogenides of divalent manganese, HSE06 missed the measured gap by 0.3 eV on average, and was about 1 eV too narrow in the one oxide."}, "notes": ["The least direct gap is taken within one spin.", "Excitations within a partly filled d shell can absorb light far below this gap.", "Coordinates of k are in the reciprocal axes of the conventional cell.", "The remaining notes are on the crystal's structure and ground state.", "r²SCAN+rVV10 can choose the wrong magnetic order, or give one to a crystal that really has none."], "caution": "The crystal's structure or ground state is in some doubt; see the notes after the results.", "values": {"band_gap_eV": 3.33, "gap_type": "between opposite spins", "valence_top_at": "Γ", "conduction_bottom_at": "Γ", "least_direct_gap_eV": 3.43, "least_direct_gap_at": "zone-boundary point k = (1, 0, 0)"}, "structure": {"cell": {"a": 15.68, "b": 6.307, "c": 15.436, "beta": 93.2}, "sites": [["N", "8f", 0.1342, 0.0135, 0.3078], ["H", "8f", 0.0159, 0.4724, 0.2039], ["H", "8f", 0.0323, 0.2094, 0.4733], ["H", "8f", 0.1365, 0.1146, 0.4982], ["H", "8f", 0.1277, 0.305, 0.837], ["H", "8f", 0.1547, 0.3298, 0.2838], ["H", "8f", 0.2086, 0.1482, 0.6321], ["H", "8f", 0.2341, 0.1844, 0.077], ["Mn", "4e", 0, 0.0274, 0.25], ["C", "8f", 0.0557, 0.1322, 0.6066], ["C", "8f", 0.0862, 0.2162, 0.5216], ["C", "8f", 0.1666, 0.8365, 0.3452], ["C", "8f", 0.1813, 0.1902, 0.3162], ["C", "8f", 0.2098, 0.4808, 0.5935], ["C", "8f", 0.2433, 0.1686, 0.8936], ["C", "8f", 0.2417, 0.2986, 0.6358], ["O", "4e", 0, 0.3764, 0.25], ["O", "8f", 0.0277, 0.257, 0.662], ["O", "8f", 0.0582, 0.0654, 0.1181], ["S", "8f", 0.1184, 0.4888, 0.5244]], "relaxed_in": "r²SCAN+rVV10", "starting_structure": "a measured one from the Crystallography Open Database"}, "ground_state": {"method": "r²SCAN+rVV10", "program": "dft", "energy_above_hull_meV_per_atom": 196, "band_gap_eV": 1.72, "magnetic_order": "ferromagnetic", "kind_of_order_is_decided_in_this_method": false}, "notes_on_the_results": {"notes": ["The valence top is in the majority spin, and the conduction bottom in the other.", "The remaining notes are on the crystal's structure and ground state.", "The magnetic order is undecided, since the lowest states are too close to rank with confidence.", "The gap depends on the order: in r²SCAN+rVV10 and on the same k-points, another state, with opposed spins and no net moment, has a gap that is 0.06 eV wider."]}, "run_times": {"this_property": ["HSE06 single point with band energies (76 atoms, 12 k-points, bands at 3 k-points, spin-polarised): 70 s on 32 vCPUs (AMD EPYC)."]}}